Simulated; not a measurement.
{"formula": "NpTaO6", "space_group": "C2/m", "property": "relaxed structure and formation energy", "method": {"name": "r²SCAN", "program": "dft", "known_error": "On compounds of Pa to Cm in our tests, with or without rVV10, it missed over 50 measured formation enthalpies by 0.07 to 0.08 eV per atom and 147 volumes by 2.2% on average."}, "notes": ["A learned potential took the relaxation's first steps, and DFT finished it. No distortion of lower symmetry was looked for, except any that an order of spins or orbitals brings, so the crystal may be unstable against one.", "The values with spin–orbit coupling rest on a further run, with no atom moved. All the others leave it out. With Pa to Cm we haven't tested the coupling's effect on the formation energy against measurement, and it can differ much between functionals and between programs.", "The hull is built from a list of measured and predicted phases of these elements, in the same method. Most of those were relaxed by a learned potential and then loosely by DFT, which in a few left the potential's cell as it was.", "In our tests the cohesive energies of 22 transition metals missed by 0.4 eV per atom on average, and a compound carries its elements' errors in proportion.", "In our tests the cohesive energies of Th to Cm missed by up to 1 eV per atom.", "A label such as O1 counts that element's sites, in the structure's order.", "The formation energy is relative to α-Np, bcc Ta and O₂ molecules.", "Our list of phases has no other structure of this formula, so none was compared.", "Neptunium has no stable isotope, so this crystal is radioactive.", "Where empty 5f levels set the gap, that in r²SCAN can be far narrower than a hybrid functional's, and we haven't tested it against measurement.", "With spin–orbit coupling a gap in r²SCAN is usually too narrow, so it needn't be nearer the real one than the gap without."], "values": {"formation_energy_eV_per_atom": -2.723, "energy_above_hull_meV_per_atom": 128, "cohesive_energy_eV_per_atom": 6.39, "band_gap_eV": 1.13, "gap_is_direct": true, "least_direct_gap_eV": 1.13, "density_g_per_cm3": 7.12, "volume_Å3_per_atom": 14.98, "magnetic_order": "none", "formation_energy_with_spin_orbit_eV_per_atom": -2.772, "band_gap_with_spin_orbit_eV": 0.92, "least_direct_gap_with_spin_orbit_eV": 0.98, "dimensions_of_bonding": 3, "is_polar": false, "nearest_neighbours_Å": {"Ta–O": 1.97, "Np–O": 2.0}, "neighbours": {"Np": "6 O at 2.00 Å [NpO₆ octahedron]", "Ta": "6 O at 1.97 Å [TaO₆ octahedron]", "O1": "1 Ta at 1.97 Å and 1 Np at 2.00 Å", "O2": "1 Ta at 1.97 Å and 1 Np at 2.00 Å"}, "shortest_distances_of_other_pairs_Å": {"Np–Ta": 3.89}, "lowest_mixture_of_other_formulas": [{"formula": "NpTa3O10", "space_group": "Fddd", "share_of_atoms": 0.583, "formation_energy_eV_per_atom": -3.186, "structure_is_by_analogy": true}, {"formula": "NpO3", "space_group": "I4/mcm", "share_of_atoms": 0.333, "formation_energy_eV_per_atom": -2.971, "structure_is_by_analogy": true}, {"formula": "O2", "space_group": "C2/m", "share_of_atoms": 0.083, "formation_energy_eV_per_atom": -0.028, "structure_is_from": "the Materials Project"}], "energy_above_that_mixture_meV_per_atom": 128}, "structure": {"cell": {"a": 9.51, "b": 5.616, "c": 5.493, "beta": 125.21}, "sites": [["Np", "2a", 0, 0, 0], ["Ta", "2d", 0, 0.5, 0.5], ["O", "4i", 0.252, 0, 0.1748], ["O", "8j", 0.0389, 0.252, 0.2912]], "relaxed_in": "r²SCAN", "before_relaxation": {"source": "a calculated one from the Alexandria database", "space_group": "C2/m", "cell": {"a": 9.795, "b": 5.666, "c": 5.656, "beta": 125.27}, "sites": [["Np", "2a", 0, 0, 0], ["Ta", "2d", 0, 0.5, 0.5], ["O", "4i", 0.252, 0, 0.23], ["O", "8j", 0.011, 0.2521, 0.2631]]}}, "notes_on_the_results": {"notes": ["Through its 6 O, Np shares corners with 6 Ta. Through its 6 O, Ta shares corners with 6 Np.", "No moments survive from a start with parallel spins.", "The band gap is direct, at a point near k = (0.25, 0, 0.15). The conduction bands are as low at Γ, to within 0.01 eV. Here k is in the reciprocal axes of the conventional cell."]}, "run_times": {"relaxation_and_ground_state": ["The learned potential PET-OMat, first guess at the structure, which DFT may not use (8 atoms): 9 s on 4 vCPUs (AMD EPYC).", "r²SCAN single point, 3 runs (8 atoms): from 17 s (300 k-points) to 31 s (4×4×4 k-mesh, spin-polarised) on 4 vCPUs (Intel Xeon), summing to 65 s.", "r²SCAN single point (8 atoms, 4×4×4 k-mesh, spin-polarised): 20 s on 16 vCPUs (Intel Xeon).", "r²SCAN relaxation (8 atoms, 4×4×4 k-mesh, 16 steps): 77 s on 4 vCPUs (Intel Xeon).", "r²SCAN single point with band energies, 3 runs (8 atoms, 72 k-points): from 18 s (bands at 34 k-points) to 27 s (bands at 143 k-points) on 4 vCPUs (Intel Xeon), summing to 70 s.", "r²SCAN+SOC single point with band energies (8 atoms, 48 k-points, bands at 12 k-points): 63 s on 4 vCPUs (Intel Xeon).", "r²SCAN+SOC single point with band energies (8 atoms, 48 k-points, with a search for the band edges over many further k-points): 3.5 min on 16 vCPUs (Intel Xeon).", "Together these used 80 vCPU-minutes."]}}